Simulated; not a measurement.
{"formula": "Ba2CoNpO6", "space_group": "Fm-3m", "property": "magnetic ground state among collinear orders", "method": {"name": "r²SCAN+U (U = 2.3 eV on Co and 1 eV on Np)", "program": "dft", "known_error": "On oxides and halides with a U in our tests, it told rightly whether a magnet has a net moment or is an antiferromagnet in 158 of 184, missed measured ordered moments by 0.3 μB on average, and gave an order to 10 of 11 that really have none."}, "notes": ["The moments are spins alone, and a site's is that within a sphere whose radius is about 0.4 of its atom's shortest bond.", "The values with spin–orbit coupling rest on a further run, with no atom moved and the spins started along c. All the others leave it out. A small change in an actinide's spin doesn't show that the coupling matters little.", "The moments on neptunium are the spins alone, without the orbital moment, which opposes the spin and is usually as large or larger. The real moments on neptunium, and their order, may be quite different, or they may vanish.", "In our tests on oxides, the gap in r²SCAN with a U missed measured ones by 0.5 eV on average, and was about as often too wide as too narrow.", "With spin–orbit coupling a gap in r²SCAN+U is usually too narrow, so it needn't be nearer the real one than the gap without."], "caution": "Some of these results are doubtful; see the notes after them.", "structure": {"cell": {"a": 8.348}, "sites": [["Ba", "8c", 0.25, 0.25, 0.25], ["Co", "4a", 0, 0, 0], ["Np", "4b", 0.5, 0.5, 0.5], ["O", "24e", 0.2521, 0, 0]], "relaxed_in": "r²SCAN+U (U = 2.3 eV on Co and 1 eV on Np)", "starting_structure": "a calculated one from the Alexandria database"}, "values": {"magnetic_order": "ferromagnetic", "kind_of_order_is_decided_in_this_method": true, "net_moment_μB_per_formula_unit": 4.0, "magnetisation_T": 0.32, "site_moments_μB": {"Co": 2.56, "Np": 1.2, "O": -0.03}, "with_spin_orbit": {"sizes_of_spin_moments_μB": {"Co": 2.56, "Np": 1.12}, "net_spin_moment_μB_per_formula_unit": 3.94}, "without_it_on_the_same_k_points": {"sizes_of_spin_moments_μB": {"Co": 2.56, "Np": 1.2}, "net_spin_moment_μB_per_formula_unit": 4.0}, "list_of_orders": [{"order": "parallel spins", "energy_meV_per_magnetic_atom": 0}, {"order": "spins opposed in 1/6 of the Co–Np pairs at 4.17 Å", "energy_meV_per_magnetic_atom": 15.4}, {"order": "spins opposed in 1/3 of the Co–Np pairs at 4.17 Å", "energy_meV_per_magnetic_atom": 27}, {"order": "spins opposed in half of the Co–Np pairs at 4.17 Å", "energy_meV_per_magnetic_atom": 47}]}, "ground_state": {"method": "r²SCAN+U", "program": "dft", "energy_above_hull_meV_per_atom": 0}, "notes_on_the_results": {"notes": ["By their coarse meshes of k-points, the list's energies can be several meV off.", "The pairs that O bridges at over 140° are Co–O–Np at 4.17 Å (180°).", "This is the lowest state found from seven collinear starts. The list's distances and energies, per Co or Np atom, are from rougher runs with fewer k-points, on the structure relaxed from parallel spins. With the two compared states relaxed and with the full k-points, the best other state of short period (spins opposed in 1/3 of the pairs at 4.17 Å) lies 27 meV per Co or Np atom higher. An order that turns over less often, as with two layers up and two down, or unevenly, as with one spin in four, lies closer to parallel spins, at +14.9 meV per Co or Np atom with the full k-points, but isn't counted as the best other state. The list leaves out further states, from +57 up.", "The electrons with a U may settle in several states, and this is the lowest that a search found in this cell. The orbitals with a U have less symmetry than the starting structure, and the atoms were free to follow. A run that starts from free atoms' orbitals, with high parallel spins, ends instead in a metal. That lies 105 meV per atom above the lowest state that a search of the orbitals finds, with both on a starting guess that a learned potential had relaxed and DFT hadn't."]}}